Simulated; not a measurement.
{"formula": "Li4DyY3S8", "space_group": "R-3m", "property": "orbital make-up of the electronic states", "method": {"name": "r²SCAN, with Löwdin's projections of the states", "program": "our DFT code", "known_error": "In our tests on 61 crystals, our DFT code and VASP agreed within 0.05 eV on a centre and 1 point on a share nine times in ten, but another choice of orbitals often changes a share by 10 to 60% of itself, and typically moves a centre by 0.1 eV, or by 0.3 for an early metal's d and 0.7 for a metal's p."}, "notes": ["Our DFT code projects the states on free atoms' orbitals, made orthogonal by Löwdin's method, and our own script averages over energy, so counts and shares are approximate.", "A shell's centre is the mean energy of the middle 80% of its filled states, over all its element's atoms, and its marks are the means around their 10% and 90% points. Its count includes its share of the bonds, so a formally empty shell has one too.", "Energies are from the valence-band top, and states are counted down to −17 eV. A shell may have gaps between its marks, so its centre is a mean and needn't be a level. Weight in a distant band can pull a mark far out, and the centre too.", "The shares of the highest filled and the lowest empty state are means over any states that are degenerate with them. Those within 0.3 eV can differ, since a flatter band nearby can outweigh that state.", "The rest of the states lies in shells that aren't named, such as most elements' outer s, or in no orbital, as between the atoms. Most metals' empty p shells aren't projected on, so their neighbours' counts and shares take in part of that weight.", "The d shells of Dy and Y are wide enough to take in part of the neighbours' states, so their weight in the filled states can be too high.", "The remaining notes are on the crystal's structure and ground state.", "Dy is calculated as trivalent, with its 4f electrons held in the core, so their moment and levels are left out. Its PAW file is pslibrary's, regenerated with an added f projector that was set by agreement with VASP.", "The gap in r²SCAN is usually too narrow, but the 4f levels that are left out, above all Pr's and Tb's, can really lie inside a wide gap, and make the real one narrower still."], "values": {"filled_shells": {"Dy 5d": {"electrons_per_atom": 1.8, "centre_eV": null, "lower_mark_eV": null, "upper_mark_eV": -1.2}, "Y 4d": {"electrons_per_atom": 1.8, "centre_eV": null, "lower_mark_eV": null, "upper_mark_eV": -1.2}, "S 3p": {"electrons_per_atom": 4.9, "centre_eV": -1.77, "lower_mark_eV": -3.0, "upper_mark_eV": -0.7}}, "shares_within_0.3_eV_of_the_valence_band_top_percent": {"S 3p": 96, "Y 4d": 1, "the rest": 2}, "shares_within_0.3_eV_of_the_conduction_band_bottom_percent": {"Y 4d": 61, "Dy 5d": 19, "S 3p": 10, "the rest": 10}, "shares_of_the_highest_filled_state_percent": {"S 3p": 98, "the rest": 2}, "shares_of_the_lowest_empty_state_percent": {"Y 4d": 58, "Dy 5d": 25, "S 3p": 8, "the rest": 10}}, "structure": {"cell": {"a": 7.815, "c": 18.521}, "sites": [["Li", "3a", 0, 0, 0], ["Li", "9e", 0.5, 0, 0], ["Dy", "3b", 0, 0, 0.5], ["Y", "9d", 0.5, 0, 0.5], ["S", "6c", 0, 0, 0.2499], ["S", "18h", 0.1665, 0.8335, 0.5832]], "relaxed_in": "r²SCAN", "starting_structure": "a calculated one from the Alexandria database"}, "ground_state": {"method": "r²SCAN", "program": "our DFT code", "energy_above_hull_meV_per_atom": 0, "magnetic_order_without_4f_moments": "none"}, "notes_on_the_results": {"notes": ["Part of Dy 5d lies far down, among the s bands, which pull its lower mark down to −11.5 eV, and can pull its centre too, which comes out at −3.23 eV, so neither is given as a value.", "Part of Y 4d lies far down, among the s bands, which pull its lower mark down to −11.4 eV, and can pull its centre too, which comes out at −3.13 eV, so neither is given as a value."]}, "run_times": {"this_property": ["Our DFT code, r²SCAN single point with density of states (16 atoms, 4×4×4 k-mesh, 9×9×9 k-mesh for the density of states): 9 s on 16 vCPUs (AMD EPYC)."]}}